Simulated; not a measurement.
{"formula": "RhGeRuO6", "space_group": "P4_2nm", "property": "Mössbauer parameters", "of": {"nucleus": "99Ru"}, "method": {"name": "r²SCAN", "program": "dft", "known_error": "In our tests its isomer shifts missed 11 measured ones by 0.06 mm/s on average, of a range of 1.9."}, "notes": ["The parameters are for atoms at rest. Velocities are for the γ ray of 89.4 keV. The coupling is eQVzz, for the excited level's tabulated quadrupole moment Q of +231 mb (Stone, IAEA, INDC(NDS)-0833, 2021).", "The hyperfine field rests on the calculated magnetic order, leaves out its orbital and dipolar parts, which can be as large, and isn't given as a value. In our tests on two oxides, with parallel spins, it was 0.9 and 2.9 times the measured one.", "The isomer shift is against Ru metal, from the density at the nucleus by a straight line that is fitted to the measured shifts of 11 sites. Four of those are complex ions, which we calculated in salts of our own choice. We haven't compared this nucleus's calculated couplings with measured ones.", "The gradients are those of the magnetic state, whose order, uneven filling of the orbitals or slight distortion can give a site a gradient or an asymmetry that the structure's symmetry forbids.", "The gradient at Ru depends on how its open d shell is filled, which spin–orbit coupling, left out here, can change. In our tests on four salts of Fe with nearly degenerate d orbitals, the splittings were mostly 1.6 to 3 times too large.", "The remaining notes are on the crystal's structure and ground state.", "Without a U, r²SCAN can turn an insulating oxide or halide with moments into a metal.", "r²SCAN can give a metal moments that are too large, or that the real one lacks, and can choose the wrong order."], "caution": "The crystal's structure or ground state is in some doubt; see the notes after the results.", "structure": {"cell": {"a": 4.465, "c": 9.11}, "sites": [["Rh", "2a", 0, 0, 0], ["Ge", "2a", 0, 0, 0.3324], ["Ru", "2a", 0, 0, 0.6634], ["O", "4c", 0.1899, 0.1899, 0.495], ["O", "4c", 0.1938, 0.1938, 0.1719], ["O", "4c", 0.2003, 0.2003, 0.8313]], "relaxed_in": "r²SCAN", "starting_structure": "a calculated one from the Alexandria database"}, "values": {"sites": {"Ru": {"isomer_shift_mm_per_s": -0.13, "quadrupole_coupling_mm_per_s": 1.42, "Vzz_1e21_V_per_m2": 18.3, "asymmetry": 0.22, "Vzz_axis": "at right angles to c (towards a neighbouring O)", "contact_hyperfine_field_T": null}}}, "ground_state": {"method": "r²SCAN", "program": "dft", "energy_above_hull_meV_per_atom": 47, "magnetic_order": "ferromagnetic"}, "notes_on_the_results": {"notes": ["At Ru the calculation gives a contact hyperfine field of −26.7 T, counted as positive along the crystal's net spin moment.", "By Löwdin's projections, Ru's d orbitals hold 6.17 electrons, and dxy + dx²−y² − (dxz + dyz)/2 − dz² is +0.58, with z along the axis of Vzz. These counts move charge from anions to cations, so they compare only between sites with like neighbours, and to about 0.03 electron. A positive imbalance makes Vzz more positive, but uneven p orbitals, which aren't counted, often outweigh it.", "The remaining notes are on the crystal's structure and ground state.", "The ground state leaves out spin–orbit coupling, which is strong on Ru, and can change or remove the moments, and with them the order and any gap."]}, "run_times": {"this_property": ["r²SCAN single point with electric field gradients, 2 runs (18 atoms, spin-polarised): 52 s (980 k-points) and 52 s (486 k-points) on 16 vCPUs (AMD EPYC).", "r²SCAN single point (18 atoms, 512 k-points, spin-polarised): 91 s on 16 vCPUs (Intel Xeon).", "Together these used 52 vCPU-minutes."]}}